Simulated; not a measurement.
{"film": "amorphous In–Ga–Zn oxide (In:Ga:Zn = 1:2:1)", "defect": "an oxygen vacancy", "method": "Plane-wave PAW DFT in VASP 6.6.1, with the potentials In_d, Ga_d_GW, Zn, O and H, at 450 eV, in a periodic amorphous cell of about 72 metal atoms, made self-consistent at the one k-point (¼, ¼, ¼). Each run begins with a rough one in PBEsol, which in a charged cell gives a BRMIX warning, as it starts from neutral atoms. Every run is a single point at a structure that r²SCAN relaxed in our DFT code, in a cell that a learned potential had quenched. A defect's structure is a minimum from a search about one site. It needn't be the lowest there, nor its charge the stable one. The cell has one defect for about 100 O, and a uniform background cancels any charge. Its O are matched to the perfect film's by the least movement, which also names any vacant site, and a distance from the defect is from the nearest of that site and its H. r²SCAN and LAK are meta-GGAs, and HSE06 is a screened hybrid. A quadrupole coupling, as NMR sees it, is C_Q = eQV_zz/h, where V_zz is the largest principal value in size of the electric field gradient at the nucleus, with the atoms at rest and no spin. η is that tensor's asymmetry, from 0 to 1, and near 1 the sign of C_Q means little. Q is 2.85783 for ²H, −25.58 for ¹⁷O, 772 for ¹¹⁵In, 107 for ⁷¹Ga and 122 for ⁶⁷Zn, in mb (Pyykkö, Mol. Phys. 116, 1328, 2018), the last good to 8%. The cores are frozen, so their polarisation is left out. The atoms described are any H, any hydroxyl's O, the nearest metal to any H on metal and, where electrons are trapped, the nearby metal or pair of metals whose spheres gain most s electrons in r²SCAN. Beside an H, those must also match the metals that hold the electrons in our DFT code. If that leaves no O or no metal, the most changed one is added, which is that within 4 Å whose 1s level the defect moves most, up or down. In, Ga and Zn count as bonded to O within 2.65, 2.35 and 2.5 Å, and to H within 2.45, 2.2 and 2.25, and H to O within 1.3.", "film's_making": "The film is modelled by 8 cubic, periodic and stoichiometric cells of 171 atoms, with no surface and no hydrogen of their own. A learned potential cooled each from a melt, at 10 K/ps from 1,900 to 700 K, at no pressure. r²SCAN relaxed the cells to zero pressure, though a cube keeps a shear stress of about 1 GPa, and aged them: it put a vacancy (neutral, and +2) or a proton at each O, or a hydride beside each metal atom, relaxed, undid that and relaxed again, and kept any form that was over 0.04 eV lower with no O–O or metal–metal bond. A wider search can still find lower ones. A sputtered or ALD film isn't made so, and its structure may differ.", "known_errors": "Against PySCF's r²SCAN with all electrons in 11 small molecules, the gradients at In, Ga and Zn were on average 10 to 12% too small with the usual potentials, and 2 to 4% with semicore ones, which free the next s and p shells. With either they were about 4% too small at O, and 3% too large at H. In four cells of amorphous InGaZnO₄, semicore potentials raised In's by 10%, Ga's by 9% and Zn's by 4%. No value here is corrected for that. In five defects' cells with the usual potentials, a cutoff of 600 eV or four k-points moved an element's in r²SCAN by under 1% on average. No larger cell was tried, and no second code has repeated a film.", "lab_check": "Against seven measured couplings of Zn, Ga and O in crystalline oxides and hydroxides, r²SCAN's median miss was 20%, which misses our bar of 15%, LAK's 20% and HSE06's 18%. r²SCAN's were 20 to 26% too small at three Ga, 43% at the one Zn, and up to 17% too large at three O. With semicore potentials, which we tried afterwards, its median miss was 18%. We found none at In or H, or in a film.", "series": "Quadrupole couplings: oxygen vacancies in amorphous In–Ga–Zn oxide (In:Ga:Zn = 1:2:1)", "cell": {"name": "cell 8, site 164", "atoms_with_no_defect": "In18 Ga36 Zn18 O99", "side_Å": 12.93, "film's_density_g/cm³": 5.66}, "charge": "0", "metals_about_the_vacant_site_in_the_perfect_film": "Ga2Zn2", "atoms_within_4_Å_of_the_defect_or_described_below,_by_their_numbers_in_this_cell,_xyz_in_Å": "the vacant site: 0.00 0.00 0.00; Ga 19: -1.28 0.07 0.11; Zn 59: 0.59 -1.13 1.28; O 164: -1.04 -1.33 -1.08; Zn 64: 0.36 1.65 1.11; Ga 50: 0.25 -0.72 -2.26; O 169: -2.02 1.44 -0.93; O 121: 1.57 0.60 -2.27; O 159: -2.47 -0.04 1.55; O 167: 2.09 2.09 0.29; Ga 31: 2.87 0.98 -0.96; O 157: 1.97 -0.44 2.46; O 138: 0.91 -3.02 0.85; O 163: 3.28 -0.64 -0.24; O 129: 0.01 1.43 3.15; O 107: -1.16 2.99 1.44; Zn 54: -1.41 0.01 3.23; O 72: 1.14 -2.30 -2.52; O 98: -0.82 0.21 -3.53; O 100: -0.25 -1.64 3.28; Ga 24: -1.90 1.67 -2.76; Zn 67: -3.04 2.36 0.51; Zn 70: 1.27 -3.63 -1.08", "about_this_form": ["The film doesn't go back once this defect is undone, so its changes include a lasting rearrangement."], "nuclei": [{"nucleus": "¹⁷O of atom 72", "is": "the most changed O within 4 Å", "neighbours_(and_how_many_O_each_metal_has)": "Ga at 1.83 Å (4 O), Zn at 1.97 Å (5 O), In at 2.05 Å (5 O)", "from_the_defect_Å": 3.6, "in_the_perfect_film": "Ga at 1.85 Å (5 O), Zn at 1.93 Å (5 O), In at 2.06 Å (6 O)", "moved_from_there_Å": 0.24, "in_the_perfect_film_in_r²SCAN": {"C_Q_MHz": 4.47, "η": 0.28}, "C_Q_MHz": {"r²SCAN": 4.15, "LAK": 3.83, "HSE06": 4.38}, "η": {"r²SCAN": 0.45, "LAK": 0.52, "HSE06": 0.39}}, {"nucleus": "⁷¹Ga of atom 19", "is": "a metal with a share of the trapped electrons", "neighbours": "O at 1.85, 1.87 and 1.87 Å; nearest metal Zn at 2.48 Å", "from_the_defect_Å": 1.28, "in_the_perfect_film": "O at 1.88, 1.88, 1.88, 1.95 and 2.02 Å; nearest metal Ga at 2.80 Å", "moved_from_there_Å": 0.86, "s_electrons_gained_in_r²SCAN": 0.11, "in_the_perfect_film_in_r²SCAN": {"C_Q_MHz": -15.0, "η": 0.75}, "C_Q_MHz": {"r²SCAN": 13.5, "LAK": 13.9, "HSE06": 14.4}, "η": {"r²SCAN": 0.33, "LAK": 0.45, "HSE06": 0.37}}, {"nucleus": "⁶⁷Zn of atom 64", "is": "a metal with a share of the trapped electrons", "neighbours": "O at 1.97, 2.05 and 2.08 Å; nearest metal Ga at 2.48 Å", "from_the_defect_Å": 2.02, "in_the_perfect_film": "O at 1.96, 1.97, 2.03 and 2.12 Å; nearest metal Ga at 2.93 Å", "moved_from_there_Å": 0.29, "s_electrons_gained_in_r²SCAN": 0.06, "in_the_perfect_film_in_r²SCAN": {"C_Q_MHz": -20.8, "η": 0.76}, "C_Q_MHz": {"r²SCAN": -17.3, "LAK": -17.1, "HSE06": -17.6}, "η": {"r²SCAN": 0.7, "LAK": 0.81, "HSE06": 0.78}}], "other_atoms_within_4_Å": {"columns": "the atom (and its neighbours), its distance from the defect in Å, C_Q in MHz in the perfect film in r²SCAN, the same here in r²SCAN, LAK and HSE06, and η here in r²SCAN", "rows": ["Zn 59 (3 O, was 4 O) 1.81 32.3 29.2 30.2 30.0 0.24", "O 164 (InGa2, was InGa2Zn) 2.00 3.67 5.37 5.08 5.59 0.50", "Ga 50 (4 O, was 5 O) 2.38 12.9 27.0 27.0 27.8 0.16", "O 169 (Ga2Zn) 2.65 5.55 5.69 5.36 5.89 0.51", "O 121 (InGa2, was In2Ga2) 2.82 3.33 -4.48 -4.25 -4.66 0.82", "O 159 (Ga2Zn) 2.92 4.15 4.31 4.02 4.47 0.44", "O 167 (GaZn2) 2.97 4.72 4.67 4.39 4.81 0.72", "Ga 31 (4 O) 3.18 13.1 11.1 11.2 11.7 0.15", "O 157 (InGaZn2) 3.18 2.82 2.85 2.75 2.92 0.55", "O 138 (GaZn3) 3.26 -2.88 -3.06 -2.98 -3.17 0.57", "O 163 (InGa2) 3.35 -3.61 3.31 -3.15 3.53 1.00", "O 129 (GaZn3) 3.46 1.80 2.52 2.39 2.61 0.71", "O 107 (InGaZn2) 3.52 2.45 2.15 1.97 2.27 0.13", "Zn 54 (4 O) 3.52 15.4 12.2 12.4 12.4 0.84", "O 98 (Ga3Zn) 3.63 2.93 3.46 3.34 3.57 0.53", "O 100 (Ga2Zn2) 3.68 2.82 3.17 3.02 3.33 0.49", "Ga 24 (4 O) 3.75 16.9 16.7 16.7 17.4 0.55", "Zn 67 (4 O) 3.88 40.3 38.2 39.1 38.4 0.23", "Zn 70 (5 O) 4.00 -17.4 7.9 8.0 7.9 0.79"]}, "run_times": ["r²SCAN ground state, with core levels and field gradients, in VASP, 2 runs (170 to 171 atoms): 542 to 720 s each on 16 vCPUs (Intel Xeon).", "LAK ground state, with core levels and field gradients, in VASP (170 atoms): 1,035 s on 16 vCPUs (AMD EPYC).", "HSE06 ground state, with core levels and field gradients, in VASP (170 atoms): 2,955 s on 16 vCPUs (Intel Xeon)."]}